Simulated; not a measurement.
{"formula": "KTlF3", "space_group": "P-1", "property": "effective masses", "method": {"name": "r²SCAN without spin–orbit coupling or phonons, as the bare bands' conductivity masses, averaged over each edge's carriers at 300 K", "program": "The DFT code and BoltzTraP2 26.3.1", "known_error": "In our tests against HSE06 with spin–orbit coupling, r²SCAN's mean masses were 8% off for the electrons of 12 semiconductors and 13% off for the holes of nine, which were mostly too light."}, "notes": ["A carrier's mass is the harmonic mean over directions.", "The distance to the next band is the least at one k-point, among the states within 0.1 eV of the edge.", "Spin–orbit coupling on its heavy atoms can change the masses markedly.", "Coordinates of k are in the reciprocal axes of the conventional cell.", "The remaining notes are on the crystal's structure and ground state.", "The crystal's structure is within 0.1 Å of space group C2/m.", "The gap of a halide in r²SCAN is typically 25 to 35% too narrow, by our tests."], "caution": "The crystal's structure or ground state is in some doubt; see the notes after the results.", "values": {"electron_mass_mₑ": 0.94, "electron_masses_by_direction_mₑ": {"at 8° from the normal to the ac plane": 0.74, "along c": 1.0, "at 27° from the normal to the bc plane": 1.2}, "electron_density_of_states_mass_mₑ": 0.93, "effective_density_of_conduction_states_at_300_K_per_cm3": 2.3e+19, "conduction_bottom_at": "zone-boundary point k = (0, 0.5, 0)", "distance_to_the_next_conduction_band_eV": 2.92, "hole_mass_mₑ": 1.7, "hole_masses_by_direction_mₑ": {"at 10° from c": 1.4, "at 11° from [1−10]": 1.5, "at 8° from [11−1]": 2.9}, "hole_density_of_states_mass_mₑ": 4.8, "effective_density_of_valence_states_at_300_K_per_cm3": 2.7e+20, "valence_top_at": "zone-boundary point k = (0.5, 0, 0.5)", "distance_to_the_next_valence_band_eV": 1.56}, "structure": {"cell": {"a": 6.371, "b": 6.646, "c": 6.445, "alpha": 61.09, "beta": 59.76, "gamma": 60.46}, "sites": [["K", "2i", 0.2298, 0.2803, 0.246], ["Tl", "1a", 0, 0, 0], ["Tl", "1h", 0.5, 0.5, 0.5], ["F", "2i", 0.2026, 0.6394, 0.3447], ["F", "2i", 0.2043, 0.6373, 0.8143], ["F", "2i", 0.4209, 0.1566, 0.7092]], "relaxed_in": "r²SCAN", "starting_structure": "a calculated one from the Open Quantum Materials Database"}, "ground_state": {"method": "r²SCAN", "program": "dft", "energy_above_hull_meV_per_atom": 39, "magnetic_order": "none"}, "notes_on_the_results": {"notes": ["The remaining notes are on the crystal's structure and ground state.", "Another structure of this formula, one from Alexandria in space group C2/c, lies 8 meV per atom below the crystal."]}, "run_times": {"this_property": ["r²SCAN single point with band energies, 5 runs (10 atoms, 48 k-points): from 4 s (bands at 172 k-points) to 15 s (bands at 290 k-points) on 16 vCPUs (Intel Xeon), summing to 48 s.", "BoltzTraP2, band interpolation and Boltzmann transport (10 atoms, 2 bands, 691 irreducible k-points): 9 s on 4 vCPUs (AMD EPYC).", "Together these used 13 vCPU-minutes."]}}